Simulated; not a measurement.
{"formula": "LaYS3", "space_group": "P2_1/m", "property": "band gap under pressure", "method": {"name": "r²SCAN, from cells of slightly less and more volume with the shape and atoms relaxed, at 0 K", "program": "dft", "known_error": "In our tests of r²SCAN on nine mostly stiff crystals without moments, the gap's dE/d ln V was on average 1.0 eV from the measured one and its dE/dP 7 meV per GPa, though a soft crystal's error per GPa can be many times that."}, "notes": ["The remaining notes are on the crystal's structure and ground state.", "The gap in r²SCAN is typically 20 to 30% too narrow, by our tests."], "structure": {"cell": {"a": 11.136, "b": 4.028, "c": 21.773, "beta": 101.27}, "sites": [["La", "2e", 0.0912, 0.25, 0.364], ["La", "2e", 0.1998, 0.25, 0.0369], ["La", "2e", 0.309, 0.25, 0.2332], ["La", "2e", 0.698, 0.25, 0.2668], ["Y", "2e", 0.03, 0.25, 0.8502], ["Y", "2e", 0.1799, 0.25, 0.5462], ["Y", "2e", 0.4469, 0.25, 0.9165], ["Y", "2e", 0.523, 0.25, 0.5876], ["S", "2e", 0.0372, 0.25, 0.2297], ["S", "2e", 0.1249, 0.25, 0.663], ["S", "2e", 0.255, 0.25, 0.8233], ["S", "2e", 0.3636, 0.25, 0.4644], ["S", "2e", 0.453, 0.25, 0.134], ["S", "2e", 0.4935, 0.25, 0.7202], ["S", "2e", 0.6438, 0.25, 0.0137], ["S", "2e", 0.6575, 0.25, 0.4016], ["S", "2e", 0.7484, 0.25, 0.6732], ["S", "2e", 0.795, 0.25, 0.8649], ["S", "2e", 0.914, 0.25, 0.5363], ["S", "2e", 0.9423, 0.25, 0.0565]], "relaxed_in": "r²SCAN", "starting_structure": "a calculated one from the Materials Project"}, "values": {"gap_slope_with_pressure_meV_per_GPa": -37.4, "gap_slope_with_log_volume_eV": 2.88, "least_direct_gap_slope_with_log_volume_eV": 2.88, "hydrostatic_bulk_modulus_GPa": 77.1}, "ground_state": {"method": "r²SCAN", "program": "dft", "energy_above_hull_meV_per_atom": 0, "band_gap_eV": 1.11, "magnetic_order": "none"}, "notes_on_the_results": {"notes": ["With 2% less and more volume (steps of 0.02 in ln V), and the shape and atoms relaxed, the pressure changes by +1.60 and −1.48 GPa, which is a bulk modulus of 77.1 GPa. Each 1% of volume changes a by 0.37%, b by 0.28% and c by 0.33%, and the angles too.", "The r²SCAN gap changes by −59 meV when squeezed and by +56 meV when stretched, so dE/d ln V is 2.88 eV and dE/dP is −37.4 meV per GPa.", "The gap stays direct, so the least direct gap has nearly the same slope."]}, "run_times": {"this_property": ["r²SCAN relaxation in a fixed cell, 7 runs (40 atoms, 48 k-points): from 38 s (3 steps) to 92 s (5 steps) on 16 vCPUs (AMD EPYC), summing to 7.8 min.", "r²SCAN single point with band energies, 3 runs (40 atoms, 10 k-points): from 30 s (bands at 24 k-points) to 42 s (bands at 34 k-points) on 16 vCPUs (AMD EPYC), summing to 1.8 min.", "Together these used 2.5 vCPU-hours."]}}